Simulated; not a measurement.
{"formula": "BaAu2SnS4", "space_group": "C222_1", "property": "dielectric response", "method": {"name": "r²SCAN perturbation theory for the field, and r²SCAN+rVV10 finite displacements for the vibrations, at 0 K", "program": "dft"}, "notes": ["In our tests on crystals that have gaps under 1.5 eV and no Pb or Bi, the electronic permittivity was up to 40% off.", "The indices and the reflectance, at normal incidence, hold well below the gap and above the vibrations, and the polarisability is by Clausius and Mossotti's relation. A single permittivity is a mean over directions, and the single index and the reflectance follow from the mean electronic permittivity. The principal indices are listed lowest first, and the birefringence is their spread.", "Tensors have x along a and y in the plane of a and b, and a Born tensor is that of the atom at its site's listed position, with a row for each direction of the field. An element's sites are numbered in the structure's order.", "The listed frequencies are harmonic, at Γ and transverse, with each degenerate set given once. Stability away from Γ wasn't calculated.", "The static permittivity is for a cell that keeps its shape, so it leaves out any part from a piezoelectric strain.", "The values leave out spin–orbit coupling."], "caution": "Some of these results are doubtful; see the notes after them.", "structure": {"cell": {"a": 6.709, "b": 10.991, "c": 10.955}, "sites": [["Ba", "4b", 0, 0.2201, 0.25], ["Au", "8c", 0.003, 0.0932, 0.5971], ["Sn", "4a", 0.499, 0, 0], ["S", "8c", 0.2152, 0.3222, 0.0055], ["S", "8c", 0.2137, 0.4885, 0.3202]], "relaxed_in": "r²SCAN+rVV10", "starting_structure": "a calculated one from the Open Quantum Materials Database"}, "values": {"static_permittivity": 11.6, "electronic_permittivity": 6.86, "ionic_permittivity": 4.76, "refractive_index": 2.62, "principal_refractive_indices": [2.412, 2.613, 2.816], "birefringence": 0.404, "reflectance_below_the_gap": 0.2, "electronic_polarisability_Å3_per_formula_unit": 31.9, "static_permittivity_tensor": [[13.0, 0, 0], [0, 9.91, 0], [0, 0, 11.9]], "electronic_permittivity_tensor": [[7.93, 0, 0], [0, 5.82, 0], [0, 0, 6.83]], "born_charges_e": [{"site": "Ba", "mean": 2.91, "tensor": [[2.3, 0, 0.28], [0, 3.28, 0], [-0.11, 0, 3.16]]}, {"site": "Au", "mean": 0.29, "tensor": [[0.63, 0.21, -0.29], [0.17, 0.13, -0.17], [-0.21, -0.13, 0.11]]}, {"site": "Sn", "mean": 3.2, "tensor": [[4.12, 0, 0], [0, 2.61, -0.57], [0, -0.33, 2.86]]}, {"site": "S1", "mean": -1.76, "tensor": [[-2.05, 0.47, 0.1], [0, -1.7, 0.06], [0.15, 0.06, -1.54]]}, {"site": "S2", "mean": -1.59, "tensor": [[-1.79, -0.23, 0.22], [-0.2, -1.38, -0.03], [-0.01, 0.19, -1.59]]}], "infrared_active_frequencies_cm-1": [30, 43, 47, 51, 58, 59, 64, 71, 75, 76, 79, 79, 89, 97, 99, 125, 152, 156, 160, 177, 186, 195, 300, 301, 301, 303, 307, 321, 324, 331, 332, 339, 341, 352], "permittivity_that_each_adds": [0.36, 0.78, 0.0, 0.01, 0.01, 0.64, 0.52, 0.02, 0.01, 0.1, 0.0, 0.06, 0.11, 0.0, 0.06, 0.13, 0.23, 0.12, 0.17, 0.03, 0.36, 0.27, 0.0, 0.01, 0.12, 0.14, 0.05, 0.2, 0.04, 0.16, 0.02, 0.03, 0.01, 0.01], "other_optical_frequencies_cm-1": [42, 52, 67, 80, 122, 154, 183, 297, 309, 336, 348], "highest_polar_longitudinal_frequency_cm-1": 353}, "ground_state": {"method": "r²SCAN+rVV10", "program": "dft", "energy_above_hull_meV_per_atom": 0, "magnetic_order": "none"}, "notes_on_the_results": {"notes": ["The least direct gap is only 1.33 eV in r²SCAN, whose gaps are usually too narrow, so the electronic permittivity and the figures that follow from it may be too large. In our tests r²SCAN's ε∞ was 7% above measurement in GaAs, but 29% in Cu₂O, whose band edge has d states.", "Of the 4.76 that the ions add to the mean permittivity, 0.78 comes from the vibration at 43 cm⁻¹ (kinetic energy 62% Ba, 22% Au and 13% S), 0.64 from that at 59 cm⁻¹ (43% Au and 40% Ba) and 0.52 from that at 64 cm⁻¹ (41% Ba, 40% Au and 11% Sn). The lowest vibration that adds 0.1 or more is at 30 cm⁻¹ (73% Au and 15% S), and adds 0.36. The polar vibrations' mean frequency, weighted by what each adds and taken over inverse squares, is 62 cm⁻¹.", "The lowest optical vibration's kinetic energy is 73% Au and 15% S, and the highest one's 87% S and 10% Sn.", "The remaining notes are on the crystal's structure and ground state.", "At its size, the gap in r²SCAN+rVV10 is typically 20 to 40% too narrow, by our tests, and can be under half the real one."], "on_the_method": {"known_error": "In our tests against measurements, in r²SCAN, electronic permittivities over 5, in transition metals' compounds, were typically 16% too high (12 crystals), and static ones under 20 in those compounds were 13% off (10, mostly measured at room temperature)."}}, "run_times": {"this_property": ["r²SCAN+rVV10 finite-difference Γ-point phonons with their ground state (16 atoms, 75 k-points): 3.9 min on 16 vCPUs (AMD EPYC).", "r²SCAN DFPT permittivity and Born charges with their ground state (16 atoms, 75 k-points, further k-points of its own for the field's response): 72 s on 16 vCPUs (AMD EPYC).", "Together these used 81 vCPU-minutes."]}}